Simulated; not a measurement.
{"formula": "Tb5As2O10Cl", "space_group": "C2/m", "property": "effective masses", "method": {"name": "r²SCAN without spin–orbit coupling or phonons, as the bare bands' conductivity masses, averaged over each edge's carriers at 300 K", "program": "Our DFT code and BoltzTraP2 26.3.1"}, "notes": ["A carrier's mass is the harmonic mean over directions.", "The distance to the next band is the least at one k-point, among the states within 0.1 eV of the edge.", "Real 4f levels, which are left out, can lie within the gap, and then take the place of a band edge.", "Coordinates of k are in the reciprocal axes of the conventional cell.", "The remaining notes are on the crystal's structure and ground state.", "Tb is calculated as trivalent, with its 4f electrons held in the core, so their moment and levels are left out. Its PAW file is pslibrary's, regenerated with an added f projector that was set by agreement with VASP.", "Tb's filled 4f level can really lie above the anions' bands, and narrow the gap greatly.", "The gap in r²SCAN is usually too narrow, unless a real 4f level lies inside it."], "caution": "Some of these results are doubtful; see the notes after them.", "structure": {"cell": {"a": 12.014, "b": 5.536, "c": 8.732, "beta": 115.46}, "sites": [["Tb", "2a", 0, 0, 0], ["Tb", "4i", 0.2567, 0, 0.8778], ["Tb", "4i", 0.4991, 0, 0.2911], ["As", "4i", 0.2144, 0, 0.3944], ["O", "4i", 0.3643, 0, 0.4067], ["O", "8j", 0.12, 0.2527, 0.9126], ["O", "8j", 0.1409, 0.2375, 0.243], ["Cl", "2c", 0, 0, 0.5]], "relaxed_in": "r²SCAN", "starting_structure": "a guess, made by putting other elements into another crystal's structure, and relaxing or resizing it with learned potentials"}, "values": {"electron_mass_mₑ": 1.4, "electron_masses_by_direction_mₑ": {"at 5° from the normal to the ab plane": 0.88, "along b": 1.3, "at 5° from a": 4.5}, "electron_density_of_states_mass_mₑ": 1.6, "effective_density_of_conduction_states_at_300_K_per_cm3": 5.1e+19, "conduction_bottom_at": "zone-boundary point k = (1, 0, −0.5)", "distance_to_the_next_conduction_band_eV": 0.27, "hole_mass_mₑ": 5.3, "hole_masses_by_direction_mₑ": {"at 16° from a": 3.1, "at 16° from the normal to the ab plane": 6.3, "along b": 11}, "hole_density_of_states_mass_mₑ": 11, "effective_density_of_valence_states_at_300_K_per_cm3": 9.2e+20, "valence_top_at": "near k = (0.26, 0.38, 0.12)", "distance_to_the_next_valence_band_eV": 0.38}, "ground_state": {"method": "r²SCAN", "program": "our DFT code", "energy_above_hull_meV_per_atom": 0, "magnetic_order_without_4f_moments": "none"}, "notes_on_the_results": {"notes": ["HSE06 puts the valence top at Γ, so the holes' masses may differ from these."], "on_the_method": {"known_error": "We have no test on bands as narrow as its holes', whose masses depend strongly on the functional, and whose real carriers often hop as small polarons."}}, "run_times": {"this_property": ["Our DFT code, r²SCAN single point with band energies, 5 runs (18 atoms, 45 k-points): from 7 s (bands at 259 k-points) to 34 s (bands at 320 k-points) on 16 vCPUs, summing to 90 s.", "Our DFT code, r²SCAN single point with band energies (18 atoms, 45 k-points, bands at 1 k-point): 15 s on 4 vCPUs (Intel Xeon).", "BoltzTraP2, band interpolation and Boltzmann transport (18 atoms, 4 bands, 555 irreducible k-points): 5 s on 4 vCPUs (Intel Xeon).", "Together these used 25 vCPU-minutes."]}}